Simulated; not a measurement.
{"formula": "SrAg2Se2", "space_group": "R-3m", "property": "elastic stiffness", "method": {"name": "r²SCAN, from the stresses under strains of about 1% with the atoms relaxed, at 0 K", "program": "dft", "known_error": "In our tests of r²SCAN on semiconductors and insulators without moments, the bulk modulus was typically 6% from the measured one (167 crystals), and the shear modulus 4%, mostly too high (57). The strained cells have tetrahedra with Blöchl's correction."}, "notes": ["The constants are the independent ones, in Voigt's notation, with x along a and y in the plane of a and b.", "The remaining notes are on the crystal's structure and ground state.", "r²SCAN puts Cu's and Ag's filled d levels too high, so such a compound's gap is typically 0.6 to 1.1 eV too narrow, and can close."], "caution": "The crystal's structure or ground state is in some doubt; see the notes after the results.", "values": {"bulk_modulus_GPa": null, "shear_modulus_GPa": null, "young_modulus_GPa": null, "poisson_ratio": null, "elastically_stable": false, "elastic_constants_GPa": {"C11": 103, "C12": 40.4, "C13": 30.1, "C33": 75.2, "C44": -1.1, "C14": -12.4}, "density_g_per_cm3": 6.36}, "structure": {"cell": {"a": 4.336, "c": 22.178}, "sites": [["Ag", "6c", 0, 0, 0.2041], ["Sr", "3a", 0, 0, 0], ["Se", "6c", 0, 0, 0.4153]], "relaxed_in": "r²SCAN", "starting_structure": "a calculated one from the Alexandria database"}, "ground_state": {"method": "r²SCAN", "program": "dft", "energy_above_hull_meV_per_atom": 70, "magnetic_order": "none"}, "notes_on_the_results": {"notes": ["The crystal is mechanically unstable, and has no moduli: a strain in the proportions ε₁ = 0.2, ε₂ = −0.2, ε₄ = 1 lowers its energy.", "The remaining notes are on the crystal's structure and ground state.", "Another structure of this formula, one from OQMD in space group P-3m1, lies 69 meV per atom below the crystal."]}, "run_times": {"this_property": ["r²SCAN relaxation in a fixed cell for the elastic constants, 4 runs (5 atoms, 16×16×16 k-mesh): from 50 s (4 steps) to 66 s (5 steps) on 16 vCPUs (Intel Xeon), summing to 3.9 min."]}}